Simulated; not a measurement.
{"formula": "LuVF6", "space_group": "C2/m", "property": "orbital make-up of the electronic states", "method": {"name": "r²SCAN+U (U = 1 eV on V), with Löwdin's projections of the states", "program": "our DFT code", "known_error": "In our tests on eleven compounds of Cr to Ni, VASP's U, which acts on other orbitals than our DFT code's, gave the d states 1 to 9 points more of the valence edge, in one made the lowest empty state another band's, and moved the d states' centre up by up to 0.4 eV and the anion's p down by up to 0.6 in the five where those were compared, while another choice of orbitals often changes a share by 10 to 60% of itself."}, "notes": ["Our DFT code projects the states on free atoms' orbitals, made orthogonal by Löwdin's method, and our own script averages over energy, so counts and shares are approximate.", "A shell's centre is the mean energy of the middle 80% of its filled states, over all its element's atoms, and its marks are the means around their 10% and 90% points. Its count includes its share of the bonds, so a formally empty shell has one too.", "What a shell has below the lowest energy that is counted, as in the 2s bands of N, O and F, is left out, so its count can be short.", "Energies are from the valence-band top, and states are counted down to −12 eV. A shell may have gaps between its marks, so its centre is a mean and needn't be a level. Weight in a distant band can pull a mark far out, and the centre too.", "The U lowers the filled states of the shell that it acts on and raises the empty ones, so these figures depend on its size.", "The shares of the highest filled and the lowest empty state are means over any states that are degenerate with them. Those within 0.3 eV can differ, since a flatter band nearby can outweigh that state.", "The rest of the states lies in shells that aren't named, such as most elements' outer s, or in no orbital, as between the atoms. Most metals' empty p shells aren't projected on, so their neighbours' counts and shares take in part of that weight.", "The d shell of Lu is wide enough to take in part of the neighbours' states, so its weight in the filled states can be too high.", "r²SCAN puts Lu's filled 4f levels too high, so their centre is too shallow.", "These states are calculated without spin–orbit coupling, which would split Lu 4f.", "The remaining notes are on the crystal's structure and ground state.", "In our tests on five chlorides and bromides, the gap in r²SCAN with a U was up to 1.5 eV too narrow. We have tested no fluoride, whose gap may be several eV too narrow.", "r²SCAN+U can choose the wrong magnetic order, or give one to a crystal that really has none."], "caution": "The crystal's structure or ground state is in some doubt; see the notes after the results.", "values": {"filled_shells": {"Lu 5d": {"electrons_per_atom": 0.9, "centre_eV": -5.3, "lower_mark_eV": -6.4, "upper_mark_eV": -4.2}, "Lu 4f": {"electrons_per_atom": 14.0, "centre_eV": -2.9, "lower_mark_eV": -3.6, "upper_mark_eV": -2.7}, "V 3d": {"electrons_per_atom": 2.9, "centre_eV": -2.35, "lower_mark_eV": -6.2, "upper_mark_eV": -0.1}, "F 2p": {"electrons_per_atom": 5.6, "centre_eV": -4.78, "lower_mark_eV": -6.2, "upper_mark_eV": -3.6}}, "shares_within_0.3_eV_of_the_valence_band_top_percent": {"V 3d": 80, "F 2p": 17, "Lu 5d": 1, "the rest": 1}, "shares_within_0.3_eV_of_the_conduction_band_bottom_percent": {"V 3d": 88, "F 2p": 9, "Lu 5d": 1, "the rest": 1}, "shares_of_the_highest_filled_state_percent": {"V 3d": 78, "F 2p": 21, "the rest": 1}, "shares_of_the_lowest_empty_state_percent": {"V 3d": 89, "F 2p": 6, "Lu 5d": 4}, "other_spins_edge_below_the_valence_band_top_eV": 2.67, "other_spins_edge_above_the_conduction_band_bottom_eV": 1.24, "top_and_bottom_have_opposite_spins": false}, "structure": {"cell": {"a": 9.748, "b": 5.762, "c": 5.627, "beta": 125.08}, "sites": [["Lu", "2a", 0, 0, 0], ["V", "2d", 0, 0.5, 0.5], ["F", "4i", 0.262, 0, 0.3347], ["F", "8j", 0.0365, 0.2617, 0.7743]], "relaxed_in": "r²SCAN+U (U = 1 eV on V)", "starting_structure": "a calculated one from the Alexandria database"}, "ground_state": {"method": "r²SCAN+U", "program": "our DFT code", "energy_above_hull_meV_per_atom": 39, "magnetic_order": "ferromagnetic", "kind_of_order_is_decided_in_this_method": false}, "notes_on_the_results": {"notes": ["The remaining notes are on the crystal's structure and ground state.", "The magnetic order is undecided, since the lowest states are too close to rank with confidence.", "The gap depends on the order: in r²SCAN+U and on the same k-points, another state, with opposed spins and no net moment, has a gap that is 0.09 eV wider.", "The electrons with a U may settle in several states, and this is the lowest that a search found in this cell."]}, "run_times": {"this_property": ["Our DFT code, r²SCAN+U single point with density of states (8 atoms, 6×6×6 k-mesh, 12×12×12 k-mesh for the density of states, spin-polarised): 24 s on 16 vCPUs (AMD EPYC)."]}}